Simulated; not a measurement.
{"material": "amorphous Mg₂₈Ta₂₆Hf₂₄Al₂₂ oxide", "family": "amorphous high-κ oxides", "design": {"base": "Ta", "second": "Hf", "second_percent": 24, "third": "Al", "third_percent": 22, "fourth": "Mg", "fourth_percent": 28, "nitrogen": 0}, "nominal_atomic_percent": {"Al": 8.03, "Hf": 8.76, "Mg": 10.22, "O": 63.5, "Ta": 9.49}, "method": "One cell of this glass, which learned potentials quenched from the melt and DFT then relaxed. One cell's values scatter about the glass's. Springs kept the hot anions from pairing. So fast a quench leaves more disorder than a real glass has, and the composition may really crystallise or unmix. VASP then calculated the cells in r²SCAN+rVV10 at one k-point, without spin. A cell counts as relaxed if no force is over 0.15 eV/Å. A learned potential proposes how the ions follow a strain or a field, and directions in which it slides are pinned. That can leave one cell's modulus a fifth too high. The moduli are Voigt's averages, an upper bound. Neighbours are counted within 1.32 times the cation's usual distance to its three nearest anions, and their means are over the cations. The mean bond length averages each kind of bond's median. The formation energy is from the elements' crystals and molecules, whose runs had their own cutoff and k-meshes, with no correction. The electrons' responses are plain r²SCAN's. The spectrum is of independent electrons on a finer mesh, with the empty bands raised by HSE06's shift. Tauc's line is fitted where α is 30,000 to 200,000 per cm, and no gap is given where it ends well below the cells' lowest transitions. The index is at 633 nm, from ε∞ in a finite field, with that spectrum's dispersion.", "check_against_measurements": {"summary": "Against measurements on dense films and bulk glasses of oxides and oxynitrides, this method's mean error, and its root-mean-square error in a change, were: density 1% low and 5% (45 cases); Young's modulus 18% low and 21% (29 cases); index 1% high and 3% (34 cases); dielectric constant κ 3% low and 37% (76 cases); Tauc gap 13% low and 23% (31 cases, and 1 with no value). Over amorphous materials of all sorts, they were 1% high and 2% for 50 bond lengths, and 1% high and 13% for 53 coordination numbers. No formation energy or thermal conductivity was compared.", "properties": {"density": {"bar": "met", "least_change_taken_as_resolved": "12%"}, "Young's modulus": {"bar": "missed, with an error in a change of 21% (23% among films), against a bar of 11% and 64% for predicting no change", "least_change_taken_as_resolved": "26%"}, "refractive index": {"bar": "missed, with an error in a change of 4.1% among films, against a bar of 3.5% and 19% for predicting no change", "least_change_taken_as_resolved": "7%"}, "dielectric constant κ": {"bar": "missed, with an error in a change of 37% (45% among films), against a bar of 15% and 90% for predicting no change", "least_change_taken_as_resolved": "57%"}, "Tauc gap": {"bar": "missed, with an error in a change of 23%, against a bar of 9% and 39% for predicting no change", "least_change_taken_as_resolved": "26%"}, "mean bond length": {"bar": "missed, with an error in a change of 2.7% among films, against a bar of 2% and 22% for predicting no change", "least_change_taken_as_resolved": "4%"}, "mean coordination number": {"bar": "missed, with an error in a change of 13% (15% among films), against a bar of 10% and 69% for predicting no change", "least_change_taken_as_resolved": "17%"}}}, "atoms_in_the_cell": {"Al": 8, "Hf": 9, "Mg": 10, "O": 65, "Ta": 10}, "density_g_per_cm3": 6.858, "youngs_modulus_gpa": 119.3, "mean_coordination": 5.622, "mean_bond_length_angstrom": 2.014, "formation_energy_ev_per_atom": -3.204, "static_dielectric_constant": 16.475, "refractive_index": 1.978, "tauc_gap_ev": 4.862, "bulk_modulus_gpa": 102.364, "shear_modulus_gpa": 45.682, "electronic_dielectric_constant": 3.793, "hse06_gap_between_levels_at_gamma_ev": 4.554, "failures": [], "structure_from_the_learned_potential": {"cubic_cell_side_angstrom": 10.636, "positions_angstrom": {"Al": [[2.993, 6.772, 8.579], [0.305, 0.684, 1.778], [2.867, 7.287, 5.995], [4.274, 10.095, 5.076], [10.091, 6.753, 9.37], [3.479, 2.124, 5.205], [9.495, 5.153, 2.632], [1.428, 5.584, 0.717]], "Hf": [[6.862, 9.858, 9.633], [0.479, 3.194, 9.593], [2.233, 8.559, 0.305], [3.529, 10.63, 2.285], [6.455, 2.243, 9.281], [7.885, 7.798, 7.4], [10.273, 10.611, 9.642], [2.326, 3.473, 2.541], [3.425, 0.782, 9.323]], "Mg": [[8.004, 7.505, 1.485], [1.299, 1.197, 7.29], [6.804, 2.488, 6.159], [4.674, 9.071, 7.715], [9.593, 5.153, 6.294], [1.407, 9.98, 4.935], [5.513, 1.746, 3.435], [6.846, 8.936, 4.728], [1.638, 9.085, 8.146], [4.033, 4.077, 0.029]], "O": [[0.299, 3.558, 5.144], [2.913, 0.575, 4.536], [7.342, 7.098, 5.546], [7.855, 3.798, 9.2], [4.274, 7.054, 7.181], [9.97, 5.809, 4.409], [1.995, 6.037, 5.045], [8.626, 9.647, 8.681], [1.771, 7.323, 7.386], [6.259, 6.48, 0.965], [0.113, 10.11, 7.58], [5.468, 6.902, 3.666], [3.766, 5.061, 1.909], [0.723, 4.864, 2.347], [0.165, 0.825, 5.58], [5.117, 10.3, 3.467], [6.913, 5.915, 7.963], [5.153, 5.278, 9.537], [7.812, 4.337, 5.724], [1.605, 10.09, 1.961], [7.685, 5.483, 3.017], [1.982, 2.189, 8.96], [6.324, 8.325, 8.535], [2.492, 2.567, 6.558], [5.39, 0.279, 8.804], [0.358, 8.548, 4.272], [0.983, 1.994, 2.919], [6.246, 3.677, 0.53], [10.081, 1.665, 8.385], [6.046, 3.752, 3.487], [7.54, 1.288, 7.657], [9.726, 6.92, 2.202], [8.403, 6.831, 10.062], [0.434, 8.163, 9.825], [9.532, 6.71, 7.662], [8.528, 4.657, 0.964], [3.793, 1.994, 2.312], [0.169, 5.283, 10.077], [2.924, 3.637, 4.439], [5.155, 1.75, 5.314], [8.494, 1.644, 5.348], [2.95, 10.551, 7.479], [7.14, 1.62, 2.377], [3.865, 8.314, 1.713], [9.083, 3.381, 3.08], [0.488, 4.321, 7.502], [7.542, 0.972, 10.537], [3.847, 10.435, 0.394], [4.522, 2.394, 9.843], [9.573, 0.704, 2.95], [2.041, 3.817, 0.433], [1.589, 7.136, 1.781], [9.666, 10.067, 0.897], [7.075, 9.172, 0.817], [7.847, 9.258, 3.12], [5.536, 9.471, 6.035], [3.026, 8.768, 5.117], [0.018, 1.7, 0.3], [5.134, 5.081, 5.626], [5.699, 3.335, 7.604], [3.334, 8.477, 9.195], [1.596, 10.337, 9.869], [3.122, 4.97, 7.681], [2.636, 6.398, 10.281], [8.332, 9.472, 6.135]], "Ta": [[7.172, 5.316, 10.022], [0.559, 6.956, 3.489], [8.051, 10.571, 1.863], [7.317, 3.583, 2.106], [5.184, 5.142, 7.542], [9.068, 0.4, 6.859], [10.054, 2.151, 4.276], [4.723, 6.692, 2.019], [6.747, 5.48, 4.702], [1.873, 4.335, 6.238]]}}, "structure_relaxed_by_dft": {"cubic_cell_side_angstrom": 10.597, "positions_angstrom": {"Al": [[2.999, 6.755, 8.55], [0.281, 0.647, 1.773], [2.902, 7.28, 5.944], [4.348, 10.147, 5.069], [10.045, 6.746, 9.351], [3.449, 2.13, 5.18], [9.477, 5.149, 2.62], [1.449, 5.569, 0.729]], "Hf": [[6.78, 9.777, 9.626], [0.447, 3.193, 9.569], [2.231, 8.568, 0.303], [3.528, 10.55, 2.292], [6.449, 2.229, 9.235], [7.854, 7.787, 7.385], [10.199, 10.554, 9.606], [2.327, 3.436, 2.507], [3.399, 0.774, 9.251]], "Mg": [[7.942, 7.472, 1.589], [1.271, 1.224, 7.285], [6.772, 2.471, 6.125], [4.666, 9.048, 7.667], [9.528, 5.126, 6.28], [1.465, 9.952, 5.014], [5.491, 1.76, 3.393], [6.886, 8.92, 4.733], [1.61, 9.047, 8.111], [4.038, 4.018, 0.037]], "O": [[0.303, 3.562, 5.133], [2.915, 0.59, 4.472], [7.268, 7.066, 5.537], [7.857, 3.773, 9.188], [4.286, 7.029, 7.146], [9.93, 5.798, 4.404], [2.02, 6.033, 5.0], [8.549, 9.587, 8.658], [1.792, 7.299, 7.332], [6.209, 6.445, 0.964], [0.093, 10.069, 7.548], [5.368, 6.802, 3.617], [3.724, 5.005, 1.882], [0.728, 4.843, 2.338], [0.191, 0.846, 5.567], [5.174, 10.294, 3.436], [6.911, 5.867, 7.967], [5.125, 5.263, 9.513], [7.756, 4.317, 5.701], [1.594, 10.035, 1.916], [7.655, 5.496, 2.996], [1.95, 2.192, 8.929], [6.278, 8.248, 8.514], [2.501, 2.582, 6.554], [5.35, 0.241, 8.742], [0.415, 8.537, 4.319], [0.969, 1.965, 2.901], [6.219, 3.659, 0.519], [10.019, 1.656, 8.343], [6.03, 3.737, 3.492], [7.499, 1.288, 7.618], [9.718, 6.918, 2.192], [8.368, 6.838, 10.045], [0.431, 8.159, 9.779], [9.492, 6.686, 7.645], [8.513, 4.659, 0.963], [3.787, 1.986, 2.272], [0.184, 5.291, 10.051], [2.894, 3.632, 4.418], [5.116, 1.68, 5.289], [8.453, 1.63, 5.307], [2.898, 10.524, 7.384], [7.13, 1.617, 2.353], [3.865, 8.363, 1.722], [9.065, 3.381, 3.068], [0.461, 4.291, 7.485], [7.515, 0.927, 10.482], [3.8, 10.422, 0.379], [4.514, 2.366, 9.786], [9.52, 0.678, 2.953], [2.028, 3.793, 0.413], [1.643, 7.108, 1.813], [9.605, 9.996, 0.901], [6.967, 9.12, 0.866], [7.872, 9.122, 3.105], [5.587, 9.471, 6.031], [3.116, 8.769, 5.092], [10.587, 1.674, 0.301], [5.071, 5.025, 5.608], [5.686, 3.316, 7.572], [3.329, 8.481, 9.142], [1.575, 10.317, 9.792], [3.106, 4.963, 7.696], [2.665, 6.415, 10.274], [8.348, 9.415, 6.1]], "Ta": [[7.149, 5.316, 9.981], [0.576, 6.949, 3.506], [7.996, 10.497, 1.872], [7.302, 3.583, 2.091], [5.157, 5.127, 7.524], [9.033, 0.41, 6.823], [10.032, 2.141, 4.247], [4.635, 6.669, 1.959], [6.676, 5.453, 4.671], [1.86, 4.337, 6.218]]}}, "run_times": ["melt and quench on the learned potential PET-MAD-S 1.6 (with VASP's single points, to correct its pressure), 6 runs (101 to 104 atoms): 3,559 to 6,380 s each on 4 vCPUs (Intel Xeon).", "r²SCAN+rVV10 relaxation in VASP, 6 runs (101 to 104 atoms): 310 to 1,341 s each on 16 vCPUs (AMD EPYC, Intel Xeon).", "r²SCAN response to a field in VASP, 4 runs (101 to 104 atoms): 719 to 1,993 s each on 16 vCPUs (AMD EPYC, Intel Xeon).", "r²SCAN+rVV10 force constants in VASP, 4 runs (101 to 104 atoms): 396 to 773 s each on 16 vCPUs (AMD EPYC, Intel Xeon).", "r²SCAN+rVV10 elastic constants in VASP, 6 runs (101 to 104 atoms): 601 to 1,327 s each on 16 vCPUs (AMD EPYC, Intel Xeon).", "HSE06 levels in VASP, 4 runs (101 to 104 atoms): 157 to 236 s each on 16 vCPUs (AMD EPYC, Intel Xeon).", "r²SCAN optical spectrum in VASP, 4 runs (101 to 104 atoms): 569 to 696 s each on 16 vCPUs (AMD EPYC, Intel Xeon)."]}